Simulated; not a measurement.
{"formula": "YAuSi", "space_group": "P-6m2", "property": "Bader charges", "method": {"name": "r²SCAN, with Bader's analysis of the density", "program": "our DFT code", "known_error": "In our tests on over 100 crystals, our DFT code's and VASP's mean charges of an element differed by 0.01 e in the median, and by about 0.3 e at most, in perchlorates, where our DFT code's match a calculation with all the electrons."}, "notes": ["A Bader charge is not an oxidation state: in a salt it's usually smaller, and in an alloy it also counts how the atoms share the space.", "Our own script averages the atoms' charges, and gives any maximum of the density on a bond between two like atoms of a non-metal or metalloid to those atoms.", "Electrons between the atoms, as in an electride, count as an atom's unless the density has a maximum there.", "The values leave out spin–orbit coupling."], "caution": "The crystal's structure or ground state is in some doubt; see the notes after the results.", "structure": {"cell": {"a": 4.219, "c": 4.044}, "sites": [["Y", "1a", 0, 0, 0], ["Au", "1d", "1/3", "2/3", 0.5], ["Si", "1f", "2/3", "1/3", 0.5]], "relaxed_in": "r²SCAN", "starting_structure": "a calculated one from the Alexandria database"}, "values": {"mean_charges_e": {"Y": 1.83, "Au": -1.72, "Si": -0.11}, "mean_basin_volumes_Å3": {"Y": 15.5, "Au": 27.7, "Si": 19.2}}, "ground_state": {"method": "r²SCAN", "program": "our DFT code", "energy_above_hull_meV_per_atom": 8, "magnetic_order": "none"}, "notes_on_the_results": {"notes": ["The remaining notes are on the crystal's structure and ground state.", "The crystal lies 8 meV per atom above another structure of this formula, a measured one (COD 1510299) in space group P6_3mc."]}, "run_times": {"this_property": ["Our DFT code, r²SCAN single point with Bader charges (3 atoms, 4,352 k-points): 21 s on 4 vCPUs (Intel Xeon)."]}}